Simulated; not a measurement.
{"material": "ZrCu", "space_group": "P2_1/m (11)", "method": "Plane-wave PAW DFT in our DFT code, on a perfect, fully ordered crystal, which may really be disordered, or stable only at another pressure or temperature. The main method, r²SCAN, relaxed it at 0 K within its space group, and searched its primitive cell for a lower electronic or magnetic state. Its Fermi surface is in r²SCAN, PBEsol, LAK (the meta-GGA of Lebeda, Aschebrock and Kümmel), HSE06 and r²SCAN with spin–orbit coupling, all from that structure and any moments, with no further search. Spin–orbit coupling is left out unless it's named. The interpolated bands were cut into sheets at a row of energies, for a thermal mean at 295 K, and Chambers's formula was summed over the electrons' semiclassical orbits on them, without magnetic breakdown. Except in any section on phonons, the scattering isn't calculated. Every state is assumed to have either the same mean free path λ or the same relaxation time, whose size then cancels from the weak-field Hall coefficient.", "definitions": "The Hall tensor R is that of E = (R B) × J, and is negative for electrons. Its mean is a third of its trace. The Hall density is 1/|eR|, from that mean, and counts the carriers only for a single round pocket. ρλ is the resistivity times an equal path, and its mean is that of the mean conductivity. The Hall mobility is the size of the mean R over the mean resistivity, so in an anisotropic metal it mixes directions. It's left out where the anisotropy is extreme, or puts it above the mobility for every choice of axes. The ballistic conductance is per area of the named plane. x lies along a, y in the plane of a and b, and z at right angles to both.", "tests": "Our tests, as shares of a Hall tensor's largest component (or of 0.5e-10 m³/C, if that is more), for assumed scattering: in the main method, finer meshes and sheets moved about 4,000 metals' tensors at 0 K by a median 0.3%, about one in 100 by over 10%, and the worst by 56%. Our own sum over the triangles stands in for the orbits where the usual sheets failed, where ρλ differs over tenfold between directions, or where the tensors at 0 and 295 K lie very far apart. In PBEsol, VASP with BoltzTraP2 repeated 131 cells of up to 8 atoms within a median 2.5% for equal paths and 5% for equal times, though a tenth were over about 20% off, and the worst 73%. The finer settings moved the mean transverse magnetoresistance at 100 T nm by a median 0.3% of itself and up to 20%, where it's over 0.001%. HSE06's k-mesh is twice as coarse as the others', and neither it nor the phonons' meshes were tested.", "lab_check": "Our Hall coefficients missed their lab check, which was fixed beforehand for equal paths. In 15 nonmagnetic compounds at room temperature, two of them silicides and none an aluminide, the main method's differed from the measured ones by a median 59%, with one sign wrong, and 5 of 14 elements' signs were wrong too. For equal times the compounds' differed by 57%, with no sign wrong. With the phonons' own scattering they differed by 39%, with no sign wrong, in the 14 that gave a value. Most of the measurements are of films or were read off figures, and three doubtful ones were left out. Other studies of three of our worst misses, which we looked for only afterwards, differ from those used by up to tenfold and lie nearer to ours, so these figures may overstate our errors up to twofold.", "series": ["The Cu–Zr system: Hall coefficients"], "doubts": ["Some of these results are doubtful; see the notes after them."], "with_the_phonons'_scattering": {"method": "The linearised Boltzmann equation was solved at 295 K, at each functional's own 0 K lattice and without spin–orbit coupling, with harmonic phonons and their couplings from density-functional perturbation theory. It leaves out thermal expansion, anharmonicity, defects and all other scattering. The mean free path is ρλ over the resistivity, averaged over three axes.", "no_result": {"r²SCAN": "Its harmonic phonons have imaginary modes, of up to 7.2i meV, beside which the scattering has no converged value.", "PBEsol": "Its harmonic phonons have imaginary modes, of up to 7i meV, beside which the scattering has no converged value.", "RPBE": "Its harmonic phonons have imaginary modes, of up to 6.1i meV, beside which the scattering has no converged value."}}, "Hall_coefficient_at_295_K_for_assumed_scattering_1e-10_m3_C": {"r²SCAN": {"equal_mean_free_paths": {"xx": -1.14, "xz": 0.45, "yy": -0.017, "zx": 0.734, "zz": 1.71, "mean": 0.183}, "equal_relaxation_times": {"xx": -3.06, "xz": -0.239, "yy": -0.483, "zx": 0.186, "zz": 1.79, "mean": -0.584}}, "PBEsol": {"equal_mean_free_paths": {"xx": -1.52, "xz": 0.543, "yy": -0.788, "zx": 0.758, "zz": 1.7, "mean": -0.204}, "equal_relaxation_times": {"xx": -3.23, "xz": -0.047, "yy": -1.07, "zx": 0.342, "zz": 1.75, "mean": -0.849}}, "LAK": {"equal_mean_free_paths": {"xx": -0.815, "xz": 0.223, "yy": 0.333, "zx": 0.453, "zz": 1.34, "mean": 0.287}, "equal_relaxation_times": {"xx": -3.2, "xz": -0.421, "yy": -0.173, "zx": -0.04, "zz": 1.28, "mean": -0.697}}, "HSE06": {"equal_mean_free_paths": {"xx": -0.864, "xz": 0.711, "yy": 0.738, "zx": 1.11, "zz": 2.08, "mean": 0.652}, "equal_relaxation_times": {"xx": -2.58, "xz": 0.003, "yy": 0.457, "zx": 0.683, "zz": 2.14, "mean": 0.008}}, "r²SCAN with spin–orbit coupling": {"equal_mean_free_paths": {"xx": -1.11, "xz": 0.45, "yy": -0.039, "zx": 0.721, "zz": 1.63, "mean": 0.162}, "equal_relaxation_times": {"xx": -2.96, "xz": -0.229, "yy": -0.459, "zx": 0.177, "zz": 1.77, "mean": -0.549}}}, "its_mean_for_equal_paths": {"sign": "The methods disagree on its sign.", "range_across_methods_1e-10_m3_C": 0.856, "as_percent_of_their_mean_size": 290.0, "equal_times_give_the_opposite_sign_in": ["r²SCAN", "LAK", "r²SCAN with spin–orbit coupling"]}, "from_that_mean": {"PBEsol": {"sign": "as of electrons", "Hall_density_1e22_per_cm3": 30.6, "Hall_density_per_atom": 5.33, "Hall_mobility_for_each_nm_of_path_cm2_V_s": 0.135}, "HSE06": {"sign": "as of holes", "Hall_density_1e22_per_cm3": 9.58, "Hall_density_per_atom": 1.67, "Hall_mobility_for_each_nm_of_path_cm2_V_s": 0.39}}, "by_band_in_r²SCAN_for_equal_paths": {"about": "The bands near the Fermi level, upwards in energy, but for those with next to no part. Two that a screw axis sticks together on a face of the zone count as one.", "bands": [{"percent_of_the_conductivity": 99.3, "part_of_the_mean_Hall_coefficient_1e-10_m3_C": 0.554}, {"percent_of_the_conductivity": 0.7, "part_of_the_mean_Hall_coefficient_1e-10_m3_C": -0.371}]}, "magnetoresistance": {"about": "The rise of the resistivity in a field, in % and to no finer than 0.001, for equal paths. It depends only on the field times the path. A mean is over fields and currents along x, y and z. These values have no lab check.", "transverse_mean": {"r²SCAN": {"100 T nm": 1.3, "1000 T nm": 35.0}, "PBEsol": {"100 T nm": 1.4, "1000 T nm": 39.0}, "LAK": {"100 T nm": 1.2, "1000 T nm": 33.0}, "HSE06": {"100 T nm": 1.3, "1000 T nm": 34.0}, "r²SCAN with spin–orbit coupling": {"100 T nm": 1.4, "1000 T nm": 38.0}}, "longitudinal_mean": {"r²SCAN": {"100 T nm": 0.55, "1000 T nm": 12.0}, "PBEsol": {"100 T nm": 0.62, "1000 T nm": 14.0}, "LAK": {"100 T nm": 0.52, "1000 T nm": 11.0}, "HSE06": {"100 T nm": 0.49, "1000 T nm": 11.0}, "r²SCAN with spin–orbit coupling": {"100 T nm": 0.5, "1000 T nm": 11.0}}, "in_r²SCAN_at_100_T_nm": {"field along x": {"current along x": 0.73, "current along y": 0.87, "current along z": 1.5}, "field along y": {"current along x": 1.6, "current along y": 0.33, "current along z": 1.1}, "field along z": {"current along x": 1.8, "current along y": 0.92, "current along z": 0.59}}}, "Fermi_surface": {"r²SCAN": {"rho_lambda_1e-16_ohm_m2": {"xx": 18.4, "xz": 1.58, "yy": 12.0, "zx": 1.58, "zz": 17.4, "mean": 15.3}, "mean_speed_1e5_m_s": 2.86, "ballistic_conductance_1e15_S_m2": {"(001)": 0.452, "(100)": 0.398, "(010)": 0.568, "(110)": 0.502, "(101)": 0.424, "(011)": 0.511, "(111)": 0.478}}, "PBEsol": {"rho_lambda_1e-16_ohm_m2": {"xx": 17.1, "xz": 1.41, "yy": 11.9, "zx": 1.41, "zz": 18.1, "mean": 15.1}, "mean_speed_1e5_m_s": 2.68, "ballistic_conductance_1e15_S_m2": {"(001)": 0.444, "(100)": 0.423, "(010)": 0.577, "(110)": 0.516, "(101)": 0.433, "(011)": 0.515, "(111)": 0.487}}, "LAK": {"rho_lambda_1e-16_ohm_m2": {"xx": 18.7, "xz": 1.67, "yy": 12.3, "zx": 1.67, "zz": 17.1, "mean": 15.5}, "mean_speed_1e5_m_s": 2.97, "ballistic_conductance_1e15_S_m2": {"(001)": 0.453, "(100)": 0.39, "(010)": 0.557, "(110)": 0.494, "(101)": 0.423, "(011)": 0.503, "(111)": 0.473}}, "HSE06": {"rho_lambda_1e-16_ohm_m2": {"xx": 20.3, "xz": 2.87, "yy": 12.6, "zx": 2.87, "zz": 20.5, "mean": 16.7}, "mean_speed_1e5_m_s": 3.54, "ballistic_conductance_1e15_S_m2": {"(001)": 0.396, "(100)": 0.351, "(010)": 0.536, "(110)": 0.466, "(101)": 0.373, "(011)": 0.467, "(111)": 0.432}}, "r²SCAN with spin–orbit coupling": {"rho_lambda_1e-16_ohm_m2": {"xx": 18.5, "xz": 1.55, "yy": 12.1, "zx": 1.55, "zz": 17.4, "mean": 15.4}, "mean_speed_1e5_m_s": 2.84, "ballistic_conductance_1e15_S_m2": {"(001)": 0.451, "(100)": 0.396, "(010)": 0.561, "(110)": 0.499, "(101)": 0.423, "(011)": 0.508, "(111)": 0.476}}}, "at_0_K": {"Hall_coefficient_1e-10_m3_C": {"r²SCAN": {"equal_mean_free_paths": {"xx": -1.23, "xz": 0.568, "yy": 0.624, "zx": 0.909, "zz": 1.76, "mean": 0.385}, "equal_relaxation_times": {"xx": -3.12, "xz": -0.272, "yy": -0.322, "zx": 0.216, "zz": 2.33, "mean": -0.37}}}, "largest_change_of_a_component_with_finer_meshes_and_sheets_in_r²SCAN": {"equal_mean_free_paths": {"1e-10_m3_C": 0.005, "percent_of_the_largest_component": 0.3}, "equal_relaxation_times": {"1e-10_m3_C": 0.003, "percent_of_the_largest_component": 0.1}}}, "copper_calculated_likewise": {"Hall_coefficient_at_295_K_1e-10_m3_C": {"with_the_phonons'_scattering": {"r²SCAN": -0.399, "PBEsol": -0.389, "RPBE": -0.477}, "equal_mean_free_paths": {"r²SCAN": -0.357, "PBEsol": -0.358, "LAK": -0.35, "HSE06": -0.375}, "equal_relaxation_times": {"r²SCAN": -0.452, "PBEsol": -0.453, "LAK": -0.444, "HSE06": -0.472}}, "transverse_magnetoresistance_at_100_T_nm_percent": {"r²SCAN": 0.027, "PBEsol": 0.027, "LAK": 0.027, "HSE06": 0.028}}, "structure_in_r²SCAN": {"conventional_cell": {"lengths_A": [3.2829, 4.1259, 5.2903], "angles_deg": [90.0, 103.32, 90.0]}, "primitive_vectors_A": [[3.2829, 0.0, 0.0], [0.0, 4.1259, 0.0], [-1.2192, 0.0, 5.1478]], "fractional_sites": [["Zr", 0.1382, 0.25, 0.298], ["Zr", 0.8618, 0.75, 0.702], ["Cu", 0.4364, 0.25, 0.8558], ["Cu", 0.5636, 0.75, 0.1442]]}, "notes_on_the_results": {"doubts": ["In HSE06 the program warned of a possible lower state, with a gap or unpaired spins, though true metals can get that warning too. None was searched for.", "Its lattice has imaginary harmonic phonons at 295 K in r²SCAN, PBEsol and RPBE, of up to 7.2i meV. Whether the real crystal keeps this structure wasn't calculated.", "The mean Hall coefficient's sign depends on the scattering: r²SCAN's for equal paths is the opposite of that for equal times, and so may be wrong.", "In r²SCAN its bands' parts of the mean Hall coefficient for equal paths nearly cancel, so unequal scattering could change even its sign."]}, "run_times": ["r²SCAN relaxation of the crystal, with a search for lower electronic states, in our DFT code (4 atoms): 206 s on 32 vCPUs (Intel Xeon).", "r²SCAN Fermi sheets at 295 K, with their orbits in a magnetic field, in our DFT code (4 atoms): 167 s on 16 vCPUs (Intel Xeon).", "r²SCAN Fermi sheets at 0 K, with their orbits in a magnetic field, in our DFT code, 2 runs (4 atoms): 42 to 46 s each on 16 vCPUs (AMD EPYC, Intel Xeon).", "PBEsol Fermi sheets at 295 K, with their orbits in a magnetic field, in our DFT code (4 atoms): 187 s on 16 vCPUs (Intel Xeon).", "LAK Fermi sheets at 295 K, with their orbits in a magnetic field, in our DFT code (4 atoms): 294 s on 16 vCPUs (Intel Xeon).", "HSE06 Fermi sheets at 295 K, with their orbits in a magnetic field, in our DFT code (4 atoms): 176 s on 16 vCPUs (Intel Xeon).", "r²SCAN with spin–orbit coupling Fermi sheets at 295 K, with their orbits in a magnetic field, in our DFT code (4 atoms): 85 s on 16 vCPUs (AMD EPYC 9R45).", "r²SCAN phonons and their Hall coefficient, in our DFT code (4 atoms): 3,169 s on 32 vCPUs (AMD EPYC).", "PBEsol relaxation of the crystal, with a search for lower electronic states, in our DFT code (4 atoms): 75 s on 32 vCPUs (AMD EPYC).", "PBEsol phonons and their Hall coefficient, in our DFT code (4 atoms): 1,622 s on 32 vCPUs (AMD EPYC 9755).", "RPBE relaxation of the crystal, with a search for lower electronic states, in our DFT code (4 atoms): 249 s on 32 vCPUs (Intel Xeon).", "RPBE phonons and their Hall coefficient, in our DFT code (4 atoms): 783 s on 32 vCPUs (AMD EPYC)."]}